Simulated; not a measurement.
{"formula": "LiPdGa2", "space_group": "Fm-3m", "property": "Bader charges", "method": {"name": "r²SCAN, with Bader's analysis of the density", "program": "our DFT code", "known_error": "In our tests on over 100 crystals, our DFT code's and VASP's mean charges of an element differed by 0.01 e in the median, and by about 0.3 e at most, in perchlorates, where our DFT code's match a calculation with all the electrons."}, "notes": ["A Bader charge is not an oxidation state: in a salt it's usually smaller, and in an alloy it also counts how the atoms share the space.", "Our own script averages the atoms' charges, and gives any maximum of the density on a bond between two like atoms of a non-metal or metalloid to those atoms.", "Electrons between the atoms, as in an electride, count as an atom's unless the density has a maximum there."], "structure": {"cell": {"a": 6.107}, "sites": [["Li", "4a", 0, 0, 0], ["Pd", "4b", 0.5, 0.5, 0.5], ["Ga", "8c", 0.25, 0.25, 0.25]], "relaxed_in": "r²SCAN", "starting_structure": "a measured one from the Crystallography Open Database"}, "values": {"mean_charges_e": {"Li": 0.85, "Pd": -1.03, "Ga": 0.09}, "mean_basin_volumes_Å3": {"Li": 3.2, "Pd": 20.6, "Ga": 16.6}}, "ground_state": {"method": "r²SCAN", "program": "our DFT code", "energy_above_hull_meV_per_atom": 8, "magnetic_order": "none"}, "run_times": {"this_property": ["Our DFT code, r²SCAN single point with Bader charges (4 atoms, 15×15×15 k-mesh): 7 s on 4 vCPUs (AMD EPYC)."]}}